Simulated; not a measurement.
{"formula": "KSrBiCl6", "space_group": "P-31c", "property": "phonon spectrum", "method": {"name": "harmonic phonons by finite displacements in r²SCAN+rVV10", "program": "The DFT code for the forces and phonopy 4.13 for the interpolation, with our own scripts for the force constants and sums", "known_error": "In our tests of r²SCAN on insulators without moments, the highest optical frequency at Γ, without any longitudinal shift, was typically 1.3% from the measured one (91 crystals) and the entropy at 298 K 1.2% (62), with nine in ten within about 6 and 4%, but one soft polar mode was 30% too low."}, "notes": ["The force constants are from frozen waves at 4 distinct wavevectors, on a superlattice that is at least 14 Å across.", "The LO–TO splitting is from Born charges and ε∞ found by perturbation theory with r²SCAN.", "The optical frequencies at Γ are without the shift of the longitudinal modes.", "The sums over the modes are given whether or not the crystal survives to each temperature, and leave out anharmonicity and thermal expansion.", "An instability between the calculated wavevectors could be missed, as could a weak one to a uniform strain.", "The Debye temperature is that of a Debye spectrum with the same mean frequency, and can lie far from the usual one, which rests on the sound waves.", "The dispersion's lines are in the reciprocal axes of the conventional cell, and run from Γ up to the wave that doubles the primitive cell. A point with * is interpolated, which is least sure for the lowest branches, and can make a real mode imaginary. At ζ = 0 the longitudinal modes have their shift for that direction.", "The vibrations are calculated without spin–orbit coupling, which can shift them with such heavy atoms.", "The remaining notes are on the crystal's structure and ground state.", "Without spin–orbit coupling, the gap in r²SCAN+rVV10 of a compound of Pb, Bi or Po can be far wider than the real one, as it is in PbTe and Bi₂Te₃.", "With spin–orbit coupling a gap in r²SCAN+rVV10 is usually too narrow, so it needn't be nearer the real one than the gap without."], "caution": "Some of these results are doubtful; see the notes after them.", "structure": {"cell": {"a": 7.329, "c": 12.602}, "sites": [["K", "2b", 0, 0, 0], ["Sr", "2c", "1/3", "2/3", 0.25], ["Bi", "2d", "2/3", "1/3", 0.25], ["Cl", "12i", 0.0174, 0.37, 0.6284]], "relaxed_in": "r²SCAN+rVV10", "starting_structure": "a calculated one from the Alexandria database"}, "values": {"has_imaginary_modes": null, "highest_frequency_cm-1": 253, "optical_frequencies_at_gamma_cm-1": [8, 33, 33, 33, 36, 36, 40, 50, 64, 64, 70, 75, 76, 76, 84, 84, 90, 91, 91, 105, 105, 110, 113, 113, 120, 130, 130, 149, 149, 154, 154, 155, 157, 174, 174, 176, 176, 190, 195, 198, 198, 202, 202, 202, 213, 213, 214, 214, 246, 247, 249], "highest_longitudinal_frequency_at_gamma_cm-1": 250, "frequencies_at_zone_boundary_cm-1": {"M": [7, 13, 20, 29, 32, 37, 41, 46, 48, 50, 51, 56, 57, 63, 70, 70, 71, 74, 82, 85, 89, 89, 90, 102, 109, 115, 117, 130, 130, 136, 145, 151, 157, 158, 160, 160, 180, 180, 187, 191, 192, 194, 200, 204, 206, 208, 211, 211, 216, 217, 220, 233, 250, 252], "A": [20, 20, 20, 20, 26, 26, 38, 38, 51, 51, 51, 51, 51, 51, 84, 84, 84, 84, 86, 86, 94, 94, 94, 94, 118, 118, 123, 123, 123, 123, 152, 152, 152, 152, 158, 158, 175, 175, 175, 175, 192, 192, 200, 200, 200, 200, 213, 213, 213, 213, 246, 246, 249, 249], "L": [22, 22, 24, 24, 26, 26, 42, 42, 48, 48, 59, 59, 61, 61, 70, 70, 73, 73, 82, 82, 86, 86, 94, 94, 115, 115, 128, 128, 129, 129, 148, 148, 158, 158, 159, 159, 178, 178, 187, 187, 196, 196, 202, 202, 208, 208, 213, 213, 216, 216, 226, 226, 251, 251]}, "dispersion_cm-1": {"(ζ, 0, 0)": {"ζ = 0": [0, 0, 0, 8, 33, 33, 33, 36, 37, 40, 50, 64, 64, 70, 75, 76, 77, 84, 84, 90, 91, 91, 105, 105, 110, 113, 117, 120, 130, 130, 149, 149, 154, 155, 157, 161, 174, 176, 176, 190, 195, 198, 198, 201, 202, 202, 212, 213, 213, 214, 246, 247, 249, 250], "ζ = 1/4*": [3, 16, 21, 30, 32, 34, 34, 37, 44, 44, 48, 60, 62, 66, 70, 71, 76, 82, 87, 88, 89, 90, 93, 97, 111, 116, 122, 126, 127, 131, 150, 150, 155, 156, 156, 159, 176, 180, 183, 192, 194, 195, 200, 200, 202, 206, 210, 211, 214, 215, 236, 240, 249, 253], "ζ = 1/2": [7, 13, 20, 29, 32, 37, 41, 46, 48, 50, 51, 56, 57, 63, 70, 70, 71, 74, 82, 85, 89, 89, 90, 102, 109, 115, 117, 130, 130, 136, 145, 151, 157, 158, 160, 160, 180, 180, 187, 191, 192, 194, 200, 204, 206, 208, 211, 211, 216, 217, 220, 233, 250, 252]}, "(ζ, ζ, 0)": {"ζ = 0": [0, 0, 0, 8, 33, 33, 33, 36, 37, 40, 50, 64, 64, 70, 75, 76, 77, 84, 84, 90, 91, 91, 105, 105, 110, 113, 117, 120, 130, 130, 149, 149, 154, 155, 157, 161, 174, 176, 176, 190, 195, 198, 198, 201, 202, 202, 212, 213, 213, 214, 246, 247, 249, 250], "ζ = 1/3*": [21, 21, 26, 28, 33, 33, 44, 44, 45, 46, 49, 49, 68, 68, 68, 71, 71, 77, 77, 83, 83, 88, 93, 96, 111, 125, 125, 128, 130, 130, 149, 149, 157, 159, 166, 170, 171, 171, 185, 185, 194, 194, 204, 204, 208, 208, 209, 210, 218, 220, 220, 231, 251, 251], "ζ = 1/2": [7, 13, 20, 29, 32, 37, 41, 46, 48, 50, 51, 56, 57, 63, 70, 70, 71, 74, 82, 85, 89, 89, 90, 102, 109, 115, 117, 130, 130, 136, 145, 151, 157, 158, 160, 160, 180, 180, 187, 191, 192, 194, 200, 204, 206, 208, 211, 211, 216, 217, 220, 233, 250, 252]}, "(0, 0, ζ)": {"ζ = 0": [0, 0, 0, 26, 33, 33, 33, 36, 36, 40, 50, 64, 64, 70, 75, 76, 76, 84, 84, 90, 91, 91, 105, 105, 110, 113, 113, 124, 130, 130, 149, 149, 154, 154, 157, 159, 174, 174, 176, 176, 190, 195, 198, 198, 202, 202, 213, 213, 214, 214, 246, 247, 249, 249], "ζ = 1/4*": [10, 10, 14, 28, 28, 31, 33, 39, 42, 42, 49, 59, 59, 62, 80, 80, 81, 85, 85, 89, 90, 90, 100, 100, 113, 118, 118, 122, 128, 128, 150, 150, 153, 153, 157, 159, 174, 174, 175, 175, 190, 194, 198, 198, 201, 201, 213, 213, 213, 213, 246, 247, 249, 249], "ζ = 1/2": [20, 20, 20, 20, 26, 26, 38, 38, 51, 51, 51, 51, 51, 51, 84, 84, 84, 84, 86, 86, 94, 94, 94, 94, 118, 118, 123, 123, 123, 123, 152, 152, 152, 152, 158, 158, 175, 175, 175, 175, 192, 192, 200, 200, 200, 200, 213, 213, 213, 213, 246, 246, 249, 249]}}, "density_of_states": {"bin_width_cm-1": 20, "percent_of_modes": [3, 10, 10, 10, 11, 4, 7, 10, 5, 9, 13, 3, 4]}, "mean_frequency_cm-1": 126, "mean_frequency_by_element_cm-1": {"K": 110, "Sr": 112, "Bi": 85, "Cl": 138}, "debye_temperature_of_the_mean_frequency_K": 241, "widest_gap_cm-1": 9, "branch_groups": [{"branches": 30, "range_cm-1": [0, 136], "kinetic_energy_percent": {"Cl": 54, "K": 18, "Bi": 15, "Sr": 13}}, {"branches": 24, "range_cm-1": [145, 253], "kinetic_energy_percent": {"Cl": 82}}], "zero_point_energy_meV_per_atom": 23.4, "vibrational_free_energy_meV_per_atom": {"50 K": 21, "100 K": 14, "200 K": -14, "298 K": -54, "600 K": -219, "1000 K": -498}, "vibrational_entropy_J_per_K_mol_atoms": {"50 K": 9.0, "100 K": 19.4, "200 K": 34.0, "298 K": 43.4, "600 K": 60.4, "1000 K": 73.1}, "isochoric_heat_capacity_J_per_K_mol_atoms": {"50 K": 11.2, "100 K": 18.5, "200 K": 22.9, "298 K": 24.0, "600 K": 24.7, "1000 K": 24.9}, "isochoric_specific_heat_at_298_K_J_per_g_K": 0.394, "mean_on_site_force_constant_N_per_m": {"K": 31, "Sr": 89, "Bi": 145, "Cl": 50}, "rms_displacement_along_one_axis_at_298_K_Å": null, "rms_displacement_along_one_axis_at_0_K_Å": null, "rms_displacement_by_axis_at_298_K_Å": null}, "ground_state": {"method": "r²SCAN+rVV10", "program": "dft", "energy_above_hull_meV_per_atom": 49, "magnetic_order": "none"}, "notes_on_the_results": {"notes": ["The mode of 8 cm⁻¹ at Γ is within the calculation's noise of zero, and so might be imaginary.", "The zone's boundary is listed only where a wave doubles the cell. The softest mode there has 37% of its kinetic energy on Cl, 33% on Sr, 16% on Bi and 14% on K.", "A mode at Γ or on the zone's boundary is too soft, beside the calculation's noise, to be sure of its frequency or that it's real, so the displacements are unsettled and may be far off, and the sums at 50 to 200 K are less sure than the rest."]}, "run_times": {"this_property": ["r²SCAN+rVV10 single point (18 atoms, 24 k-points): 22 s on 4 vCPUs (Intel Xeon).", "r²SCAN+rVV10 single point, 47 runs: from 10 s to 50 s (both of those: 36 atoms, 12 k-points) on 16 vCPUs, summing to 19 min.", "r²SCAN DFPT permittivity and Born charges with their ground state (18 atoms, 32 k-points, further k-points of its own for the field's response): 22 s on 16 vCPUs (Intel Xeon).", "phonopy, phonon spectrum and thermal properties from given force constants (18 atoms): 2 s on 4 vCPUs (AMD EPYC).", "phonopy, phonon density of states from given force constants (18 atoms): 1 s on 4 vCPUs (AMD EPYC).", "phonopy, phonon dispersion from given force constants (18 atoms): 1 s on 4 vCPUs (AMD EPYC).", "Together these used 5.2 vCPU-hours."]}}